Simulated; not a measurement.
{"material": "amorphous Si₇₅Zr₁₆P₉ oxide", "family": "silicate glasses and oxynitrides", "design": {"base": "Si", "second": "P", "second_percent": 9, "third": "Zr", "third_percent": 16, "fourth": null, "fourth_percent": 0, "nitrogen": 0}, "nominal_atomic_percent": {"O": 67.16, "P": 2.96, "Si": 24.63, "Zr": 5.25}, "method": "One cell of this glass, which learned potentials quenched from the melt and DFT then relaxed. One cell's values scatter about the glass's. Springs kept the hot anions from pairing. So fast a quench leaves more disorder than a real glass has, and the composition may really crystallise or unmix. VASP then calculated the cells in r²SCAN+rVV10 at one k-point, without spin. A cell counts as relaxed if no force is over 0.15 eV/Å. A learned potential proposes how the ions follow a strain or a field, and directions in which it slides are pinned. That can leave one cell's modulus a fifth too high. The moduli are Voigt's averages, an upper bound. Neighbours are counted within 1.32 times the cation's usual distance to its three nearest anions, and their means are over the cations. The mean bond length averages each kind of bond's median. The formation energy is from the elements' crystals and molecules, whose runs had their own cutoff and k-meshes, with no correction. The electrons' responses are plain r²SCAN's. The spectrum is of independent electrons on a finer mesh, with the empty bands raised by HSE06's shift. Tauc's line is fitted where α is 30,000 to 200,000 per cm, and no gap is given where it ends well below the cells' lowest transitions. The index is at 633 nm, from ε∞ in a finite field, with that spectrum's dispersion.", "check_against_measurements": {"summary": "Against measurements on dense films and bulk glasses of oxides and oxynitrides, this method's mean error, and its root-mean-square error in a change, were: density 1% low and 5% (45 cases); Young's modulus 18% low and 21% (29 cases); index 1% high and 3% (34 cases); dielectric constant κ 3% low and 37% (76 cases); Tauc gap 13% low and 23% (31 cases, and 1 with no value). Over amorphous materials of all sorts, they were 1% high and 2% for 50 bond lengths, and 1% high and 13% for 53 coordination numbers. No formation energy or thermal conductivity was compared.", "properties": {"density": {"bar": "met", "least_change_taken_as_resolved": "12%"}, "Young's modulus": {"bar": "missed, with an error in a change of 21% (23% among films), against a bar of 11% and 64% for predicting no change", "least_change_taken_as_resolved": "26%"}, "refractive index": {"bar": "missed, with an error in a change of 4.1% among films, against a bar of 3.5% and 19% for predicting no change", "least_change_taken_as_resolved": "7%"}, "dielectric constant κ": {"bar": "missed, with an error in a change of 37% (45% among films), against a bar of 15% and 90% for predicting no change", "least_change_taken_as_resolved": "57%"}, "Tauc gap": {"bar": "missed, with an error in a change of 23%, against a bar of 9% and 39% for predicting no change", "least_change_taken_as_resolved": "26%"}, "mean bond length": {"bar": "missed, with an error in a change of 2.7% among films, against a bar of 2% and 22% for predicting no change", "least_change_taken_as_resolved": "4%"}, "mean coordination number": {"bar": "missed, with an error in a change of 13% (15% among films), against a bar of 10% and 69% for predicting no change", "least_change_taken_as_resolved": "17%"}}}, "atoms_in_the_cell": {"O": 67, "P": 2, "Si": 25, "Zr": 6}, "density_g_per_cm3": 2.759, "youngs_modulus_gpa": 70.698, "mean_coordination": 4.273, "mean_bond_length_angstrom": 1.716, "formation_energy_ev_per_atom": -3.045, "bulk_modulus_gpa": 40.603, "shear_modulus_gpa": 29.219, "failures": [], "structure_from_the_learned_potential": {"cubic_cell_side_angstrom": 11.303, "positions_angstrom": {"O": [[6.812, 3.408, 1.756], [11.237, 1.144, 11.302], [5.716, 3.249, 4.213], [7.447, 7.782, 5.509], [7.722, 2.143, 9.59], [3.608, 11.104, 9.637], [8.368, 0.119, 7.839], [9.634, 3.047, 10.979], [7.717, 2.358, 6.442], [2.057, 6.475, 9.204], [0.717, 5.954, 6.162], [9.881, 10.718, 9.897], [5.782, 4.8, 6.262], [3.842, 0.141, 2.907], [2.37, 2.353, 5.43], [7.597, 9.822, 9.973], [1.461, 7.177, 3.981], [5.056, 7.128, 4.572], [6.044, 9.496, 4.1], [10.697, 4.876, 3.201], [1.217, 8.573, 1.605], [11.274, 2.757, 4.445], [5.119, 8.873, 6.522], [6.644, 1.105, 3.02], [0.293, 7.957, 10.517], [2.732, 7.718, 6.295], [0.859, 3.456, 7.35], [0.484, 8.333, 7.953], [5.964, 1.107, 7.939], [2.855, 10.175, 7.311], [10.023, 7.709, 5.947], [4.162, 5.645, 2.204], [2.987, 5.335, 5.044], [7.014, 11.256, 5.693], [1.047, 11.134, 9.146], [8.88, 5.421, 5.802], [8.699, 5.254, 1.628], [1.89, 1.899, 2.839], [4.535, 5.88, 8.339], [5.782, 3.64, 8.678], [9.25, 9.004, 7.999], [9.207, 7.017, 3.608], [9.264, 3.968, 8.347], [10.745, 6.745, 1.396], [6.332, 5.851, 0.847], [3.028, 1.112, 0.53], [8.741, 3.151, 3.905], [4.071, 6.465, 10.864], [7.34, 9.968, 2.022], [10.954, 10.09, 6.196], [5.248, 1.681, 10.423], [0.769, 0.39, 4.774], [9.704, 10.892, 4.162], [5.075, 10.751, 0.544], [10.377, 1.72, 8.922], [9.989, 9.19, 0.911], [10.85, 6.06, 8.764], [0.442, 9.473, 3.855], [6.879, 5.363, 3.526], [10.502, 2.539, 1.953], [3.827, 8.269, 8.745], [8.921, 0.919, 0.895], [2.53, 1.45, 7.856], [4.405, 2.549, 2.166], [4.997, 8.044, 1.382], [3.167, 9.03, 3.251], [3.547, 3.735, 7.299]], "P": [[10.039, 1.922, 0.648], [11.081, 10.532, 4.713]], "Si": [[1.995, 6.552, 5.398], [5.906, 8.297, 5.223], [9.19, 2.772, 9.355], [7.144, 4.993, 1.948], [10.523, 8.737, 7.053], [10.223, 3.355, 3.388], [1.683, 8.54, 3.159], [8.811, 6.956, 5.187], [6.138, 2.159, 9.181], [2.291, 2.796, 7.003], [4.918, 4.506, 7.616], [11.213, 8.14, 0.762], [3.271, 1.385, 2.12], [3.65, 6.77, 9.345], [5.902, 2.517, 2.761], [4.842, 6.507, 0.995], [7.24, 0.896, 6.954], [1.318, 1.884, 4.337], [8.672, 10.231, 8.852], [4.263, 0.483, 10.944], [9.827, 6.029, 2.474], [3.632, 8.735, 7.192], [11.063, 0.528, 9.749], [2.543, 11.274, 8.458], [0.62, 7.193, 9.135]], "Zr": [[8.425, 10.249, 0.453], [4.697, 5.279, 4.085], [4.837, 9.752, 2.321], [7.569, 10.925, 3.844], [7.423, 3.926, 5.273], [10.759, 4.863, 7.217]]}}, "structure_relaxed_by_dft": {"cubic_cell_side_angstrom": 11.278, "positions_angstrom": {"O": [[6.816, 3.422, 1.733], [11.201, 1.067, 0.035], [5.733, 3.226, 4.193], [7.441, 7.776, 5.46], [7.717, 2.106, 9.589], [3.616, 11.056, 9.619], [8.348, 0.12, 7.796], [9.62, 2.986, 11.001], [7.727, 2.386, 6.451], [2.033, 6.439, 9.156], [0.68, 5.964, 6.144], [9.824, 10.667, 9.87], [5.764, 4.791, 6.236], [3.826, 0.165, 2.913], [2.381, 2.345, 5.448], [7.518, 9.8, 9.908], [1.468, 7.138, 3.942], [5.041, 7.099, 4.541], [6.011, 9.491, 4.102], [10.684, 4.836, 3.149], [1.202, 8.621, 1.617], [11.254, 2.757, 4.47], [5.112, 8.82, 6.518], [6.634, 1.077, 2.95], [0.338, 7.982, 10.486], [2.714, 7.698, 6.267], [0.875, 3.477, 7.361], [0.494, 8.337, 7.92], [5.948, 1.133, 7.909], [2.845, 10.153, 7.28], [10.02, 7.764, 5.872], [4.137, 5.61, 2.203], [2.969, 5.298, 5.058], [6.982, 11.276, 5.647], [1.044, 11.051, 9.157], [8.878, 5.437, 5.778], [8.684, 5.275, 1.586], [1.909, 1.96, 2.842], [4.524, 5.88, 8.309], [5.829, 3.669, 8.673], [9.221, 8.976, 7.963], [9.216, 7.003, 3.564], [9.26, 3.949, 8.368], [10.776, 6.726, 1.366], [6.303, 5.882, 0.855], [3.018, 1.103, 0.527], [8.722, 3.134, 3.9], [4.029, 6.431, 10.838], [7.314, 9.883, 2.045], [10.938, 10.132, 6.208], [5.217, 1.705, 10.391], [0.798, 0.389, 4.716], [9.698, 10.887, 4.157], [5.104, 10.754, 0.554], [10.375, 1.691, 8.927], [9.935, 9.154, 0.887], [10.785, 6.088, 8.74], [0.425, 9.422, 3.905], [6.869, 5.358, 3.516], [10.479, 2.449, 1.989], [3.788, 8.252, 8.729], [8.885, 0.851, 0.925], [2.484, 1.434, 7.877], [4.417, 2.559, 2.134], [4.907, 8.039, 1.387], [3.148, 9.049, 3.296], [3.575, 3.685, 7.33]], "P": [[10.007, 1.847, 0.682], [11.068, 10.527, 4.714]], "Si": [[1.974, 6.529, 5.378], [5.887, 8.271, 5.198], [9.188, 2.742, 9.367], [7.134, 5.009, 1.931], [10.508, 8.748, 7.024], [10.209, 3.323, 3.388], [1.671, 8.537, 3.171], [8.818, 6.966, 5.143], [6.138, 2.168, 9.164], [2.294, 2.785, 7.022], [4.928, 4.5, 7.61], [11.2, 8.147, 0.75], [3.268, 1.411, 2.109], [3.621, 6.747, 9.318], [5.917, 2.508, 2.729], [4.793, 6.496, 0.997], [7.226, 0.917, 6.923], [1.334, 1.9, 4.34], [8.622, 10.198, 8.809], [4.263, 0.485, 10.917], [9.838, 6.012, 2.431], [3.614, 8.71, 7.169], [11.035, 0.477, 9.748], [2.532, 11.225, 8.454], [0.612, 7.196, 9.103]], "Zr": [[8.336, 10.175, 0.432], [4.676, 5.241, 4.082], [4.817, 9.753, 2.337], [7.574, 10.894, 3.821], [7.423, 3.938, 5.268], [10.721, 4.854, 7.216]]}}, "run_times": ["melt and quench on the learned potential PET-MAD-S 1.6 (with VASP's single points, to correct its pressure), 6 runs (97 to 101 atoms): 7,347 to 10,312 s each on 4 vCPUs (AMD EPYC).", "r²SCAN+rVV10 relaxation in VASP, 6 runs (97 to 101 atoms): 324 to 830 s each on 16 vCPUs (AMD EPYC, Intel Xeon).", "r²SCAN response to a field in VASP, 4 runs (97 to 101 atoms): 2,594 to 3,240 s each on 16 vCPUs (AMD EPYC).", "r²SCAN response to a field in VASP (again, by damped steps, as the Born charges had missed their sum rule), 3 runs (97 to 101 atoms): 2,060 to 2,912 s each on 16 vCPUs (AMD EPYC, Intel Xeon).", "r²SCAN+rVV10 force constants in VASP, 4 runs (97 to 101 atoms): 548 to 1,444 s each on 16 vCPUs (AMD EPYC, Intel Xeon).", "r²SCAN+rVV10 elastic constants in VASP, 6 runs (97 to 101 atoms): 874 to 1,283 s each on 16 vCPUs (AMD EPYC).", "HSE06 levels in VASP, 4 runs (97 to 101 atoms): 173 to 775 s each on 16 vCPUs (AMD EPYC, Intel Xeon).", "r²SCAN optical spectrum in VASP, 4 runs (97 to 101 atoms): 607 to 890 s each on 16 vCPUs (AMD EPYC)."]}